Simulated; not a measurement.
{"formula": "Rb2Ac2PaS6", "space_group": "C2/m", "property": "band gap", "method": {"name": "HSE06, without phonons or spin–orbit coupling", "program": "dft", "known_error": "We have no test on such magnets, and in our tests on four magnetic dioxides of actinides HSE06 missed the measured gap by 0.3 eV on average."}, "notes": ["Spin–orbit coupling, which is left out, splits a partly filled f shell, and may change this gap markedly.", "Coordinates of k are in the reciprocal axes of the conventional cell.", "The remaining notes are on the crystal's structure and ground state.", "Few compounds of Pa have been made, so a missing competing phase is likelier than usual.", "A partly filled 5f shell has several states in r²SCAN, and a calculation can end in one that is up to 0.1 eV per atom above the lowest, with another gap and another ranking of the magnetic orders.", "r²SCAN puts the filled 5f levels of protactinium too high and the empty ones too low, so the real gap may be much wider than r²SCAN's.", "r²SCAN+rVV10 can choose the wrong magnetic order, or give one to a crystal that really has none."], "caution": "The crystal's structure or ground state is in some doubt; see the notes after the results.", "structure": {"cell": {"a": 7.532, "b": 12.854, "c": 8.076, "beta": 108.04}, "sites": [["Rb", "4g", 0, 0.17, 0], ["Ac", "4h", 0, 0.3351, 0.5], ["Pa", "2c", 0, 0, 0.5], ["S", "4i", 0.239, 0, 0.3034], ["S", "8j", 0.2196, 0.1573, 0.6953]], "relaxed_in": "r²SCAN+rVV10", "starting_structure": "a calculated one from the Alexandria database"}, "values": {"band_gap_eV": 2.23, "gap_type": "direct", "valence_top_at": "zone-boundary point k = (0, 1, 0)", "conduction_bottom_at": "zone-boundary point k = (0, 1, 0)", "least_direct_gap_eV": 2.23, "band_gap_with_spin_orbit_eV": null}, "ground_state": {"method": "r²SCAN+rVV10", "program": "dft", "energy_above_hull_meV_per_atom": 66, "band_gap_eV": 0.89, "band_gap_with_spin_orbit_eV": 0.73, "magnetic_order": "ferromagnetic", "kind_of_order_is_decided_in_this_method": false}, "notes_on_the_results": {"notes": ["Both edges belong to the majority spin.", "The valence bands are as high at Γ, to within 0.01 eV.", "HSE06 with spin–orbit coupling isn't set up here for magnets. The change that the coupling makes in r²SCAN+rVV10 would leave a gap of 2.08 eV, but what it does to this partly filled shell there needn't hold in HSE06.", "The remaining notes are on the crystal's structure and ground state.", "The ground state's moments on protactinium are the spins alone, without the orbital moments that spin–orbit coupling brings. The real moments on protactinium, and their order, may be quite different, or they may vanish.", "The magnetic order is undecided, since the lowest states are too close to rank with confidence. The spins lie 7.4 Å or more apart and hardly couple, so they would be paramagnetic at all but the lowest temperatures."]}, "run_times": {"this_property": ["HSE06 single point with band energies, 2 runs (11 atoms, 3×3×3 k-mesh, bands at 9 k-points, spin-polarised): 4.4 to 9.2 min each on 32 vCPUs.", "PBEsol+U single point, 2 runs (11 atoms, 8 k-points, spin-polarised): 8 to 18 s each on 4 vCPUs (AMD EPYC).", "PBEsol+U search for the lowest filling of the orbitals (11 atoms, 8 k-points, spin-polarised, light settings): 29 s on 4 vCPUs (AMD EPYC).", "Together these used 7.3 vCPU-hours."]}}